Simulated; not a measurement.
{"formula": "La2RuAuC", "space_group": "P4/mmm", "property": "Bader charges", "method": {"name": "r²SCAN, with Bader's analysis of the density", "program": "our DFT code", "known_error": "In our tests on over 100 crystals, our DFT code's and VASP's mean charges of an element differed by 0.01 e in the median, and by about 0.3 e at most, in perchlorates, where our DFT code's match a calculation with all the electrons."}, "notes": ["A Bader charge is not an oxidation state: in a salt it's usually smaller, and in an alloy it also counts how the atoms share the space.", "Our own script averages the atoms' charges, and gives any maximum of the density on a bond between two like atoms of a non-metal or metalloid to those atoms.", "Electrons between the atoms, as in an electride, count as an atom's unless the density has a maximum there.", "The values leave out spin–orbit coupling."], "structure": {"cell": {"a": 5.342, "c": 3.885}, "sites": [["La", "2e", 0, 0.5, 0.5], ["Ru", "1a", 0, 0, 0], ["Au", "1c", 0.5, 0.5, 0], ["C", "1b", 0, 0, 0.5]], "relaxed_in": "r²SCAN", "starting_structure": "a calculated one from the Alexandria database"}, "values": {"mean_charges_e": {"La": 1.59, "Ru": -0.42, "Au": -1.3, "C": -1.45}, "mean_basin_volumes_Å3": {"La": 21.8, "Ru": 23.3, "Au": 31.3, "C": 12.7}}, "ground_state": {"method": "r²SCAN", "program": "our DFT code", "energy_above_hull_meV_per_atom": 27, "magnetic_order": "none"}, "run_times": {"this_property": ["Our DFT code, r²SCAN single point with Bader charges (5 atoms, 784 k-points): 12 s on 4 vCPUs (AMD EPYC)."]}}